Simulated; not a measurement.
{"formula": "Bi3ScSe6", "space_group": "P2_1/m", "property": "Seebeck coefficient against doping and temperature", "of": {"carriers": "holes"}, "method": {"name": "Boltzmann equation at a constant relaxation time, on HSE06's bands with spin–orbit coupling, as our own script fitted them to its levels and r²SCAN's", "program": "The DFT code and BoltzTraP2 26.3.1", "known_error": "In our tests on 16 doped crystals with gaps under 1 eV in r²SCAN, it missed 66 measured coefficients by 20 μV/K in the median, and nine in ten by under 70. Our checks add no k-points between the lines that a note describes, so a value can occasionally be off by several times what they show, above all where many bands cross near an edge, as in a supercell."}, "notes": ["The undoped values hang on the gap, and the coefficient above all on the assumption that electrons and holes have the same relaxation time. At 300 K they hold only for a perfect crystal, since a real one's defects can outnumber so few carriers.", "Each mass is that of one parabolic band with as many holes and the same conductivity or Seebeck coefficient. Those are of the holes alone, and count the undoped crystal's own among them.", "The values without an axis are for grains of all orientations side by side. In so low a symmetry the axes are the conductivity's principal ones, which are found anew at each doping and temperature.", "While one sign of carrier conducts, the coefficient depends on how the relaxation time changes with energy, and not on its length. The second set of values has scattering in proportion to the density of states, which in doped crystals missed measurements by more, nearly always falling short, and sometimes had the wrong sign.", "Doping only moves the Fermi level in the static crystal's bands, which is crude at 10²¹ per cm³. Phonon drag and polarons are left out, and whether the crystal can be so doped or so heated isn't calculated.", "The remaining notes are on the crystal's structure and ground state.", "The ground state's band edges weren't searched for again with spin–orbit coupling, so its gap with that may be too wide. The ground state's two gaps alone don't show whether spin–orbit coupling has inverted the bands.", "Without spin–orbit coupling, the gap in r²SCAN+rVV10 of a compound of Pb, Bi or Po can be far wider than the real one, as it is in PbTe and Bi₂Te₃.", "With spin–orbit coupling a gap in r²SCAN+rVV10 is usually too narrow, unless the bands are inverted, so it needn't be nearer the real one than the gap without."], "caution": "Some of these results are doubtful; see the notes after them.", "values": {"net_doping_per_cm3": [1e+18, 1e+19, 1e+20, 1e+21], "seebeck_coefficient_microvolt_per_K": {"300 K": [485, 289, 112, 34], "600 K": [416, 370, 182, 72], "900 K": [-82, 259, 237, 102]}, "seebeck_coefficient_with_scattering_by_density_of_states_microvolt_per_K": {"300 K": [436, 242, 69, 9], "600 K": [332, 314, 125, 28], "900 K": [-140, 172, 172, 52]}, "seebeck_coefficient_by_axis_microvolt_per_K": {"best conducting": {"300 K": [477, 281, 102, 64], "600 K": [516, 349, 155, 103], "900 K": [-335, 347, 193, 128]}, "second": {"300 K": [501, 305, 131, -42], "600 K": [493, 414, 231, -5], "900 K": [58, 363, 294, 32]}, "third": {"300 K": [488, 292, 112, 14], "600 K": [143, 356, 169, 60], "900 K": [283, -7, 214, 97]}}, "conductivity_over_relaxation_time_1e18_per_ohm_m_s": {"300 K": [0.031, 0.31, 2.8, 11], "600 K": [0.03, 0.25, 2.2, 12], "900 K": [0.19, 0.26, 1.8, 12]}, "conductivity_over_relaxation_time_by_axis_1e18_per_ohm_m_s": {"best conducting": {"300 K": [0.054, 0.53, 4.6, 21], "600 K": [0.042, 0.38, 3.3, 22], "900 K": [0.28, 0.29, 2.3, 22]}, "second": {"300 K": [0.022, 0.22, 2.2, 7.5], "600 K": [0.025, 0.22, 2.2, 8.3], "900 K": [0.17, 0.27, 2.2, 8.1]}, "third": {"300 K": [0.018, 0.18, 1.7, 3.7], "600 K": [0.022, 0.14, 1.3, 4.8], "900 K": [0.13, 0.2, 0.97, 5.1]}}, "undoped_seebeck_coefficient_microvolt_per_K": {"300 K": -310, "600 K": -184, "900 K": -135}, "undoped_seebeck_coefficient_with_scattering_by_density_of_states_microvolt_per_K": {"300 K": -542, "600 K": -243, "900 K": -181}, "undoped_seebeck_coefficient_by_axis_microvolt_per_K": {"best conducting": {"300 K": -827, "600 K": -487, "900 K": -356}, "second": {"300 K": 540, "600 K": -70, "900 K": -5}, "third": {"300 K": -187, "600 K": 372, "900 K": 251}}, "undoped_conductivity_over_relaxation_time_1e18_per_ohm_m_s": {"300 K": 3e-05, "600 K": 0.019, "900 K": 0.2}, "undoped_conductivity_over_relaxation_time_by_axis_1e18_per_ohm_m_s": {"best conducting": {"300 K": 4.7e-05, "600 K": 0.031, "900 K": 0.31}, "second": {"300 K": 2.6e-05, "600 K": 0.014, "900 K": 0.17}, "third": {"300 K": 1.9e-05, "600 K": 0.014, "900 K": 0.12}}, "undoped_carriers_of_each_sign_per_cm3": {"300 K": 350000000000000.0, "600 K": 2.8e+17, "900 K": 3.6e+18}, "fermi_level_below_the_valence_band_top_eV": {"300 K": [-0.08, -0.02, 0.07, 0.27], "600 K": [-0.22, -0.1, 0.03, 0.26], "900 K": [-0.29, -0.21, -0.02, 0.24]}, "conductivity_mass_in_electron_masses": {"300 K": [0.9, 0.91, 0.99, 2.6], "600 K": [1.1, 1.1, 1.3, 2.4], "900 K": [1.5, 1.5, 1.6, 2.4]}, "seebeck_mass_in_electron_masses": {"300 K": [0.93, 0.93, 0.89, 1.1], "600 K": [0.9, 0.9, 0.88, 1.2], "900 K": [0.95, 0.95, 0.96, 1.2]}, "highest_power_factor_over_relaxation_time_1e10_W_per_m_K2_s": {"300 K": 3.9, "600 K": 7.4, "900 K": 12}, "doping_at_that_power_factor_per_cm3": {"300 K": 5e+19, "600 K": 1e+20, "900 K": 1e+21}, "seebeck_coefficient_at_that_power_factor_microvolt_per_K": {"300 K": 155, "600 K": 171, "900 K": 102}, "gap_of_these_bands_eV": 0.56}, "structure": {"cell": {"a": 11.998, "b": 4.002, "c": 11.853, "beta": 106.01}, "sites": [["Bi", "2e", 0.018, 0.25, 0.3062], ["Bi", "2e", 0.4102, 0.25, 0.8518], ["Bi", "2e", 0.6626, 0.25, 0.5791], ["Sc", "2e", 0.8193, 0.25, 0.9659], ["Se", "2e", 0.0402, 0.25, 0.9043], ["Se", "2e", 0.2102, 0.25, 0.2216], ["Se", "2e", 0.3768, 0.25, 0.0726], ["Se", "2e", 0.4082, 0.25, 0.5886], ["Se", "2e", 0.7534, 0.25, 0.1869], ["Se", "2e", 0.8786, 0.25, 0.5279]], "relaxed_in": "r²SCAN+rVV10", "starting_structure": "a calculated one from the Alexandria database"}, "ground_state": {"method": "r²SCAN+rVV10", "program": "dft", "energy_above_hull_meV_per_atom": 85, "magnetic_order": "none"}, "notes_on_the_results": {"notes": ["The bands are r²SCAN's, corrected by a fit to HSE06's own levels at 35 k-points. Near the edges the fit misses a point that is left out of it by about 4 meV, on average.", "The bands have a gap of 0.56 eV, against a gap of 0.37 eV in r²SCAN with spin–orbit coupling. HSE06 was made self-consistent on a thin k-mesh, which can widen a narrow gap by about 0.05 eV.", "Within 0.3 eV of their top, the valence bands have maxima at the zone-boundary point k = (0, 0, 0.5) (one valley) and at a point near k = (0, 0.11, 0.5) (2 valleys, 0.26 eV lower). Here k is in the reciprocal axes of the conventional cell. Valleys with a barrier of under 15 meV between them count as one. Where two bands cross, the interpolation can make the crossing look like a valley.", "The sums count the calculated bands' states within 1.2 eV of the band edges, with BoltzTraP2's limit on the Fermi function's argument (fd._FD_XMAX) set to 60. For the second set, our script finds the mean squared velocity at each energy in bins of 0.005 meV, on up to eight randomly shifted k-meshes.", "BoltzTraP2 interpolated the bands from 1,549 k-points that symmetry leaves distinct, and misses further points near the edges by about 1 meV. The crystal's lattice planes lie up to 11.5 Å apart, so each k-point near a band edge was put on a line of 16 across the zone, at right angles to those planes. As a check, the sums were repeated with lines of half as many, and with a Fourier series that is smoother from one line to the next, each time with other random shifts. That changes the given tables of Seebeck coefficients and conductivities by 1% or less, with a coefficient's size taken as at least 86 μV/K and at most 500.", "The undoped crystal's own electrons and holes change the coefficient by 10 μV/K or more up to 10¹⁸ per cm³ at 600 K and up to 10¹⁹ at 900 K, and the second set's often at heavier doping and lower temperature too. Those values, of which some even have their sign reversed, hang on the gap, and on giving electrons and holes the same relaxation time.", "The highest power factor is sought among the dopings of 10¹⁷ to 10²¹ per cm³ that give the coefficient the carriers' own sign, and leave the Fermi level within 0.5 eV of the gap. At 900 K it is still rising at one of those limits."]}, "run_times": {"this_property": ["r²SCAN single point, 2 runs (20 atoms): 25 s (18 k-points) and 33 s (80 k-points) on 4 vCPUs.", "r²SCAN single point with band energies, 3 runs (20 atoms, 18 k-points): from 30 s (bands at 31 k-points) to 63 s (bands at 44 k-points) on 4 vCPUs, summing to 2.1 min.", "r²SCAN+SOC single point with band energies, 36 runs (20 atoms, 18 k-points): from 31 s (bands at 5 k-points) to 8.7 min (bands at 49 k-points) on 16 vCPUs, summing to 1.7 h.", "Gaussian-process model of a hybrid's correction to the bands, 3 runs: 1 to 2 s each on 4 vCPUs (Intel Xeon), summing to 5 s.", "HSE06+SOC single point with band energies, 5 runs (20 atoms, 8 k-points, bands at 6 k-points, light settings): 4.1 to 9.7 min each on 32 vCPUs, summing to 35 min.", "BoltzTraP2, band interpolation and Boltzmann transport, 3 runs (20 atoms, 13 bands): from 16 s (785 irreducible k-points) to 33 s (1,549 irreducible k-points) on 4 vCPUs (Intel Xeon), summing to 77 s.", "BoltzTraP2, band interpolation and search for valleys (20 atoms, 13 bands, 151 irreducible k-points): 3 s on 4 vCPUs (Intel Xeon).", "Together these used 46 vCPU-hours."]}}